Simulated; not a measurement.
{"formula": "KAgHfTe2Se", "space_group": "P2_1/m", "property": "point defect", "of": {"defect": "Te vacancy", "site": ["Te", "2e", 0.7803, 0.25, 0.0597]}, "method": {"name": "r²SCAN+rVV10 supercell at one k-point, searched from several starting structures in PBEsol, corrected for its size, and set against HSE06's band edges", "program": "VASP 6.6.1, with our DFT code for the band edges and the permittivity, and pydefect 0.10.1 for the correction", "known_error": "Seven anion vacancies' levels were 0.6 eV from measured ones on average; formation energies were 0.5 eV off for Schottky and Frenkel pairs, nearly all in halides, and a like calculation of neutral oxygen vacancies was 0.8 eV off."}, "notes": ["The remaining notes are on the crystal's structure and ground state.", "r²SCAN+rVV10 puts Cu's and Ag's filled d levels too high, so such a compound's gap is typically 0.6 to 1.1 eV too narrow, and can close."], "caution": "Some of these results are doubtful; see the notes after them.", "values": {"host_band_gap_eV": 0.62, "stable_charges": [0], "further_charges_may_be_stable": true, "transition_levels": [], "formation_energy_with_fermi_level_at_valence_band_top_eV": {"+2": 1.59, "+1": 1.64, "0": 1.3}, "formation_energy_with_fermi_level_in_mid_gap_eV": 1.3, "growth_for_these_energies": {"favours_the_defect": "most", "chemical_potentials_from_elements_at_0_K_eV": {"Te": -0.78}, "in_equilibrium_with": ["elemental Ag", "solid KAgHfTe₃ from OQMD", "solid KHf₂Se₄ from our own calculations", "solid K₂HfTe₃ from OQMD"]}, "opposite_growth": {"chemical_potentials_from_elements_at_0_K_eV": {"Te": 0.0}, "in_equilibrium_with": ["elemental Te"], "adds_to_formation_energy_eV": 0.77}}, "structure": {"cell": {"a": 8.557, "b": 4.096, "c": 10.297, "beta": 109.94}, "sites": [["K", "2e", 0.2404, 0.25, 0.2254], ["Ag", "2e", 0.4261, 0.25, 0.8989], ["Hf", "2e", 0.8219, 0.25, 0.3454], ["Te", "2e", 0.4067, 0.25, 0.6268], ["Te", "2e", 0.7803, 0.25, 0.0597], ["Se", "2e", 0.9594, 0.25, 0.627]], "relaxed_in": "r²SCAN+rVV10", "starting_structure": "a calculated one from the Open Quantum Materials Database"}, "ground_state": {"method": "r²SCAN+rVV10", "program": "our DFT code", "energy_above_hull_meV_per_atom": 0, "magnetic_order": "none"}, "notes_on_the_results": {"notes": ["Charges from +2 to 0 were calculated, in a supercell of 48 atoms whose images lie 10.9 Å apart. There, at one mean-value k-point, away from Γ, VASP relaxed seven defect structures with PBEsol, and then, with r²SCAN+rVV10, the best at each charge that the defect held. A relaxation stops, often at its first step in the second functional, once it is predicted to gain under 4 meV more in the first or 8 meV in the second, and that gain is counted. One that runs out of steps may have up to 50 meV left. The size correction (after Kumagai and Oba) uses a static permittivity of 9 to 25 by axis, from our DFT code's perturbation theory with r²SCAN. That functional gives this crystal a direct gap of only 0.35 eV, so the permittivity is a rough one, from a coarse k-mesh that avoids the points of high symmetry. Of two sites it is on the one that is lowest at a charge of +2, by 0.39 eV in PBEsol. Its other charges were started only there, and on another site its levels may differ.", "Aligned by the mean electrostatic potential, HSE06's valence-band top lies 0.20 eV below r²SCAN+rVV10's, and its conduction-band bottom 0.16 eV above r²SCAN+rVV10's, whose gap is 0.27 eV with the supercell's settings. These values leave out spin–orbit coupling, which narrows the ground state's gap by 0.04 eV. Unless it is said below, a deep level stays put while those edges move, so its depth changes by that edge's shift.", "The defect is neutral at every Fermi level, with no level in the gap. No positive state was found to be stable in the gap (though the crossing (+2/0) lies only 0.14 eV inside the valence band).", "At a charge of 0, its 3 nearest Ag (at first 2.83 to 2.92 Å away) move by up to 0.7 Å inwards, and its nearest Hf (at first 2.84 Å away) moves about 0.3 Å outwards.", "At a charge of +2 it or the atoms near it can rearrange, but the best such structure that was found misses being stable by 0.29 eV where it comes nearest: its 3 nearest Ag (at first 2.83 to 2.92 Å away) move about 0.3 Å outwards, and its nearest Hf (at first 2.84 Å away) moves about 0.55 Å outwards.", "No run was made at a negative charge, since the search stops where PBEsol shows no level of the defect's own for more electrons, so such a state isn't ruled out. Not every starting structure settled in the search for a distortion that traps an electron at a charge of +2, so a lower state at a charge of +1 may have been missed.", "At a charge of +1, where it isn't stable, the last carriers may be the band's own, which only so small a cell holds near the defect."]}, "run_times": {"this_property": ["Our DFT code, r²SCAN single point, 2 runs (12 atoms): 18 s (32 k-points) and 43 s (120 k-points) on 4 vCPUs (Intel Xeon).", "Our DFT code, r²SCAN single point with band energies, 2 runs (12 atoms, 72 k-points): 15 s (bands at 120 k-points) and 21 s (bands at 37 k-points) on 16 vCPUs.", "Our DFT code, r²SCAN single point with band energies (12 atoms, 70 k-points, bands at 4 k-points): 27 s on 4 vCPUs (Intel Xeon).", "Our DFT code, HSE06 single point with band energies, 2 runs (12 atoms, 48 k-points): 6.0 min (bands at 3 k-points) and 6.5 min (bands at 5 k-points) on 16 vCPUs (Intel Xeon).", "Our DFT code, HSE06 single point (12 atoms, 48 k-points): 2.9 min on 16 vCPUs (Intel Xeon).", "Our DFT code, r²SCAN DFPT permittivity and Born charges with their ground state (12 atoms, 30 k-points): 5.8 min on 16 vCPUs (Intel Xeon).", "Our DFT code, r²SCAN DFPT Γ-point phonons with their ground state (12 atoms, 30 k-points): 23 min on 16 vCPUs (Intel Xeon).", "pydefect, finite-size charge corrections, 7 runs: 1 to 2 s each on 4 vCPUs (AMD EPYC), summing to 12 s.", "Its runs, timed or not, include those on the perfect crystal, and any on an element, but not those behind its hull of competing phases."]}}